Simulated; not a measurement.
{"formula": "Lu5Zr3Ni16As12", "space_group": "P-62m", "property": "electric field gradients and quadrupole couplings", "method": {"name": "r²SCAN", "program": "our DFT code", "known_error": "In our tests on 74 crystals, 83 quadrupole couplings of various elements lay typically 10% from the measured ones, and within 25% four times in five, though small ones can be far off."}, "notes": ["The gradients are for atoms at rest. Vzz is the tensor's principal value of largest size. A coupling is the size of eQVzz/h, for the isotope's tabulated quadrupole moment Q (Stone, IAEA, INDC(NDS)-0833, 2021). A site's number counts its element's sites in the structure's order.", "Spin–orbit coupling is left out, which can move the gradients at and beside Lu. In our tests it moved some heavy elements' by next to nothing, and Bi's in Bi₂Se₃ by over half.", "The gradient at Ni1, Ni2, Ni3 and Ni4 is less sure than the known error says. In our repeats of gradients over 0.3 × 10²¹ V/m² that passed our other checks, our DFT code's and VASP's sizes differed by over a quarter at 17 of 48 sites of Ni and 12 of 44 of Ir, against 4% of all others."], "caution": "Some of these results are doubtful; see the notes after them.", "structure": {"cell": {"a": 12.63, "c": 3.863}, "sites": [["Lu", "2c", "1/3", "2/3", 0], ["Lu", "3g", 0.1825, 0, 0.5], ["Zr", "3f", 0.5632, 0, 0], ["Ni", "1a", 0, 0, 0], ["Ni", "3g", 0.7242, 0, 0.5], ["Ni", "6j", 0.1832, 0.8077, 0], ["Ni", "6k", 0.1218, 0.4841, 0.5], ["As", "3f", 0.3536, 0, 0], ["As", "3f", 0.8228, 0, 0], ["As", "6k", 0.1738, 0.6935, 0.5]], "relaxed_in": "r²SCAN", "starting_structure": "a calculated one from the Materials Project"}, "values": {"sites": {"Lu1": {"Vzz_1e21_V_per_m2": -0.7, "asymmetry": 0.0, "isotope": "175Lu", "quadrupole_coupling_size_MHz": 59.2, "highest_NQR_line_MHz": 12.7}, "Lu2": {"Vzz_1e21_V_per_m2": -2.21, "asymmetry": 0.15, "isotope": "175Lu", "quadrupole_coupling_size_MHz": 186, "highest_NQR_line_MHz": 39.8}, "Zr": {"Vzz_1e21_V_per_m2": -4.14, "asymmetry": 0.55, "isotope": "91Zr", "quadrupole_coupling_size_MHz": 17.6, "highest_NQR_line_MHz": 5.02}, "Ni1": {"Vzz_1e21_V_per_m2": 0.1, "asymmetry": 0.0, "isotope": "61Ni", "quadrupole_coupling_size_MHz": 0.389, "highest_NQR_line_MHz": 0.194}, "Ni2": {"Vzz_1e21_V_per_m2": -1.84, "asymmetry": 0.8, "isotope": "61Ni", "quadrupole_coupling_size_MHz": 7.22, "highest_NQR_line_MHz": 3.98}, "Ni3": {"Vzz_1e21_V_per_m2": 1.73, "asymmetry": 0.62, "isotope": "61Ni", "quadrupole_coupling_size_MHz": 6.79, "highest_NQR_line_MHz": 3.61}, "Ni4": {"Vzz_1e21_V_per_m2": 1.65, "asymmetry": 0.84, "isotope": "61Ni", "quadrupole_coupling_size_MHz": 6.48, "highest_NQR_line_MHz": 3.6}, "As1": {"Vzz_1e21_V_per_m2": -8.38, "asymmetry": 0.86, "Vzz_axis": "at right angles to c", "isotope": "75As", "quadrupole_coupling_size_MHz": 63.0, "highest_NQR_line_MHz": 35.2}, "As2": {"Vzz_1e21_V_per_m2": 5.62, "asymmetry": 0.46, "Vzz_axis": "at right angles to c", "isotope": "75As", "quadrupole_coupling_size_MHz": 42.2, "highest_NQR_line_MHz": 21.9}, "As3": {"Vzz_1e21_V_per_m2": 4.58, "asymmetry": 0.13, "Vzz_axis": "at right angles to c", "isotope": "75As", "quadrupole_coupling_size_MHz": 34.4, "highest_NQR_line_MHz": 17.3}}}, "ground_state": {"method": "r²SCAN", "program": "our DFT code", "energy_above_hull_meV_per_atom": 0, "magnetic_order": "none"}, "notes_on_the_results": {"notes": ["By Löwdin's projections, As1's p orbital along the axis of Vzz holds 1.35 electrons, and the two across it 1.31 each on average; As2's p orbital along the axis of Vzz holds 1.28 electrons, and the two across it 1.32 each on average; As3's p orbital along the axis of Vzz holds 1.29 electrons, and the two across it 1.33 each on average. These counts move charge from anions to cations, so they compare only between sites with like neighbours, and to about 0.03 electron. In our tests an imbalance of under 0.2 electron followed the gradient poorly.", "At Lu1, Lu2, Zr, Ni1, Ni2, Ni3 and Ni4, a coarser mesh of k-points may change the gradient by up to a quarter, or by 0.04 × 10²¹ V/m² where it is small.", "Where the asymmetry is near 1, Vzz's sign and axis say little."]}, "run_times": {"this_property": ["Our DFT code, r²SCAN single point with electric field gradients, 2 runs (36 atoms): 85 s (176 k-points) and 3.6 min (208 k-points) on 16 vCPUs.", "Our DFT code, r²SCAN single point (36 atoms, 208 k-points): 4.0 min on 16 vCPUs (Intel Xeon).", "Together these used 2.4 vCPU-hours."]}}